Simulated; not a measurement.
{"formula": "ScNi3CuB", "space_group": "P6/mmm", "property": "orbital make-up of the electronic states", "method": {"name": "r²SCAN, with Löwdin's projections of the states", "program": "our DFT code", "known_error": "In our tests on 61 crystals, our DFT code and VASP agreed within 0.05 eV on a centre and 1 point on a share nine times in ten, but another choice of orbitals often changes a share by 10 to 60% of itself, and typically moves a centre by 0.1 eV, or by 0.3 for an early metal's d and 0.7 for a metal's p."}, "notes": ["Our DFT code projects the states on free atoms' orbitals, made orthogonal by Löwdin's method, and our own script averages over energy, so counts and shares are approximate.", "A shell's centre is the mean energy of the middle 80% of its filled states, over all its element's atoms, and its marks are the means around their 10% and 90% points. Its count includes its share of the bonds, so a formally empty shell has one too.", "Energies are from the Fermi level, and states are counted down to −12 eV, or −17 for Sc 3d and B 2p. A shell may have gaps between its marks, so its centre is a mean and needn't be a level. Weight in a distant band can pull a mark far out, and the centre too.", "Densities of states are of both spins, and are converged to about 5%, except beside narrow peaks and in dips. Those at the Fermi level are averaged over about 0.1 eV, so beside a steep edge they take in its tail.", "The rest of the states lies in shells that aren't named, such as most elements' outer s, or in no orbital, as between the atoms. Most metals' empty p shells aren't projected on, so their neighbours' counts and shares take in part of that weight.", "The d shell of Sc is wide enough to take in part of the neighbours' states, so its weight in the filled states and at the Fermi level can be too high."], "values": {"filled_shells": {"Sc 3d": {"electrons_per_atom": 1.8, "centre_eV": -2.59, "lower_mark_eV": -5.7, "upper_mark_eV": -0.4}, "Ni 3d": {"electrons_per_atom": 8.8, "centre_eV": -2.41, "lower_mark_eV": -4.5, "upper_mark_eV": -1.1}, "Cu 3d": {"electrons_per_atom": 9.7, "centre_eV": -3.2, "lower_mark_eV": -4.2, "upper_mark_eV": -1.7}, "B 2p": {"electrons_per_atom": 2.8, "centre_eV": -4.73, "lower_mark_eV": -7.1, "upper_mark_eV": -1.5}}, "states_at_the_fermi_level_per_eV_per_atom": 0.47, "mean_states_per_eV_per_atom_in_ranges_from_the_fermi_level": {"−1.5 to 0 eV": 0.95, "−0.3 to 0 eV": 0.46, "0 to 0.3 eV": 0.41, "0 to 1.5 eV": 0.63}, "shares_at_the_fermi_level_percent": {"Ni 3d": 38, "Sc 3d": 25, "B 2p": 10, "Cu 3d": 5, "the rest": 22}, "states_at_the_fermi_level_per_eV_per_atom_of_its_element": {"Sc 3d": 0.69, "Ni 3d": 0.35, "Cu 3d": 0.15, "B 2p": 0.28}}, "structure": {"cell": {"a": 4.879, "c": 6.798}, "sites": [["Sc", "1a", 0, 0, 0], ["Sc", "1b", 0, 0, 0.5], ["Ni", "6i", 0.5, 0, 0.2946], ["Cu", "2c", "1/3", "2/3", 0], ["B", "2d", "1/3", "2/3", 0.5]], "relaxed_in": "r²SCAN", "starting_structure": "a calculated one, made by putting other elements into a structure from the Materials Project or the Crystallography Open Database and relaxing it with the learned potential PET-OMat"}, "ground_state": {"method": "r²SCAN", "program": "our DFT code", "energy_above_hull_meV_per_atom": 0, "magnetic_order": "none"}, "notes_on_the_results": {"notes": ["Within 1.5 eV of the Fermi level the density of states, per eV and atom and averaged over about 0.1 eV, is highest (2.46) at −1.40 eV. Within 1.5 eV of the Fermi level it is lowest (0.36) at −0.40 eV."]}, "run_times": {"this_property": ["Our DFT code, r²SCAN single point with density of states (12 atoms, 486 k-points, 2,560-point k-mesh for the density of states): 19 s on 16 vCPUs (AMD EPYC)."]}}